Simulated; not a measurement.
{"formula": "Y6Pd2N", "space_group": "P2_1/c", "property": "Bader charges", "method": {"name": "r²SCAN, with Bader's analysis of the density", "program": "our DFT code", "known_error": "In our tests on over 100 crystals, our DFT code's and VASP's mean charges of an element differed by 0.01 e in the median, and by about 0.3 e at most, in perchlorates, where our DFT code's match a calculation with all the electrons."}, "notes": ["Sites are numbered by element in the order of the structure's list, and are given only where an element's atoms differ by 0.05 e or more.", "A Bader charge is not an oxidation state: in a salt it's usually smaller, and in an alloy it also counts how the atoms share the space.", "Our own script averages the atoms' charges, and gives any maximum of the density on a bond between two like atoms of a non-metal or metalloid to those atoms.", "Electrons between the atoms, as in an electride, count as an atom's unless the density has a maximum there."], "caution": "The crystal's structure or ground state is in some doubt; see the notes after the results.", "values": {"mean_charges_e": {"Y": 1.36, "Pd": -2.82, "N": -2.07}, "charges_of_unlike_sites_e": {"Y1": 1.38, "Y2": 1.3, "Y3": 1.39}, "mean_basin_volumes_Å3": {"Y": 19.7, "Pd": 39.3, "N": 16.4}, "electrons_outside_the_atoms_per_formula_unit": 0.45}, "structure": {"cell": {"a": 6.542, "b": 6.954, "c": 11.528, "beta": 123.68}, "sites": [["Y", "4e", 0.1288, 0.03, 0.2405], ["Y", "4e", 0.2375, 0.6999, 0.0565], ["Y", "4e", 0.3587, 0.1829, 0.0556], ["Pd", "4e", 0.287, 0.0825, 0.7518], ["N", "2a", 0, 0, 0]], "relaxed_in": "r²SCAN", "starting_structure": "a calculated one from the Alexandria database"}, "ground_state": {"method": "r²SCAN", "program": "our DFT code", "energy_above_hull_meV_per_atom": 25, "magnetic_order": "ferromagnetic", "kind_of_order_is_decided_in_this_method": false}, "notes_on_the_results": {"notes": ["The density has maxima away from the nuclei, whose 0.45 electrons per formula unit belong to no atom.", "The basins leave out 2% of the cell, where the density is under 0.001 electrons per bohr³ or belongs to no atom.", "The remaining notes are on the crystal's structure and ground state.", "The magnetic order is undecided, since a rougher run with opposed spins, which are slight within the atomic spheres, ended near or below parallel spins and wasn't followed up. DFT often gives a metal weak moments that the real one lacks, so this one's may not be real."]}, "run_times": {"this_property": ["Our DFT code, r²SCAN single point with Bader charges (18 atoms, 216 k-points, spin-polarised): 2.1 min on 16 vCPUs (Intel Xeon)."]}}